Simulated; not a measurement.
{"formula": "LaNi9Si2", "space_group": "I4_1/amd", "property": "electric field gradients and quadrupole couplings", "method": {"name": "r²SCAN", "program": "our DFT code", "known_error": "In our tests on 74 crystals, 83 quadrupole couplings of various elements lay typically 10% from the measured ones, and within 25% four times in five, though small ones can be far off."}, "notes": ["The gradients are for atoms at rest. Vzz is the tensor's principal value of largest size. A coupling is the size of eQVzz/h, for the isotope's tabulated quadrupole moment Q (Stone, IAEA, INDC(NDS)-0833, 2021). A site's number counts its element's sites in the structure's order."], "caution": "Some of these results are doubtful; see the notes after them.", "values": {"sites": {"La": {"Vzz_1e21_V_per_m2": 3.28, "asymmetry": 0.0, "Vzz_axis": "along c (towards a neighbouring Ni)", "isotope": "139La", "quadrupole_coupling_size_MHz": 16.4, "highest_NQR_line_MHz": 3.51}, "Ni1": {"Vzz_1e21_V_per_m2": 2.0, "asymmetry": 0.0, "isotope": "61Ni", "quadrupole_coupling_size_MHz": 7.82, "highest_NQR_line_MHz": 3.91}, "Ni2": {"Vzz_1e21_V_per_m2": -2.51, "asymmetry": 0.85, "isotope": "61Ni", "quadrupole_coupling_size_MHz": 9.85, "highest_NQR_line_MHz": 5.49}, "Si": {"Vzz_1e21_V_per_m2": 2.6, "asymmetry": 0.09}}}, "structure": {"origin_choice": 2, "cell": {"a": 9.772, "c": 6.185}, "sites": [["La", "4a", 0, 0.75, 0.125], ["Ni", "4b", 0, 0.25, 0.375], ["Ni", "32i", 0.1254, 0.0462, 0.1901], ["Si", "8d", 0, 0, 0.5]], "relaxed_in": "r²SCAN", "starting_structure": "a calculated one from the Materials Project"}, "ground_state": {"method": "r²SCAN", "program": "our DFT code", "energy_above_hull_meV_per_atom": 0, "magnetic_order": "none"}, "notes_on_the_results": {"notes": ["The gradient at Ni1 and Ni2 is less sure than the known error says. In our repeats of gradients over 0.3 × 10²¹ V/m² that passed our other checks, our DFT code's and VASP's sizes differed by over a quarter at 17 of 48 sites of Ni and 12 of 44 of Ir, against 4% of all others.", "At Ni1, Ni2 and Si, a coarser mesh of k-points may change the gradient by up to a quarter, or by 0.04 × 10²¹ V/m² where it is small.", "Where the asymmetry is near 1, Vzz's sign and axis say little."]}, "run_times": {"this_property": ["Our DFT code, r²SCAN single point with electric field gradients, 2 runs (24 atoms): 20 s (320 k-points) and 45 s (768 k-points) on 16 vCPUs (AMD EPYC)."]}}